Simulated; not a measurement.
{"formula": "Y2IrO6", "space_group": "P4_2/mnm", "property": "orbital make-up of the electronic states", "method": {"name": "r²SCAN, with Löwdin's projections of the states", "program": "our DFT code", "known_error": "In our tests on 61 crystals, our DFT code and VASP agreed within 0.05 eV on a centre and 1 point on a share nine times in ten, but another choice of orbitals often changes a share by 10 to 60% of itself, and typically moves a centre by 0.1 eV, or by 0.3 for an early metal's d and 0.7 for a metal's p."}, "notes": ["Our DFT code projects the states on free atoms' orbitals, made orthogonal by Löwdin's method, and our own script averages over energy, so counts and shares are approximate.", "A shell's centre is the mean energy of the middle 80% of its filled states, over all its element's atoms, and its marks are the means around their 10% and 90% points. Its count includes its share of the bonds, so a formally empty shell has one too.", "What a shell has below the lowest energy that is counted, as in the 2s bands of N, O and F, is left out, so its count can be short.", "Energies are from the valence-band top, and states are counted down to −12 eV. A shell may have gaps between its marks, so its centre is a mean and needn't be a level. Weight in a distant band can pull a mark far out, and the centre too.", "The shares of the highest filled and the lowest empty state are means over any states that are degenerate with them. Those within 0.3 eV can differ, since a flatter band nearby can outweigh that state.", "The rest of the states lies in shells that aren't named, such as most elements' outer s, or in no orbital, as between the atoms. Most metals' empty p shells aren't projected on, so their neighbours' counts and shares take in part of that weight.", "The d shell of Y is wide enough to take in part of the neighbours' states, so its weight in the filled states can be too high.", "These states are calculated without spin–orbit coupling, which would split Ir 5d.", "The remaining notes are on the crystal's structure and ground state.", "With spin–orbit coupling a gap in r²SCAN is usually too narrow, so it needn't be nearer the real one than the gap without.", "The magnetic orders were compared without spin–orbit coupling, which is strong on Ir, and can change which is lowest.", "r²SCAN can choose the wrong magnetic order, or give one to a crystal that really has none."], "caution": "The crystal's structure or ground state is in some doubt; see the notes after the results.", "structure": {"cell": {"a": 4.944, "c": 9.927}, "sites": [["Y", "4e", 0, 0, 0.3318], ["Ir", "2a", 0, 0, 0], ["O", "4f", 0.2755, 0.2755, 0], ["O", "8j", 0.3155, 0.3155, 0.3552]], "relaxed_in": "r²SCAN", "starting_structure": "a calculated one from the Alexandria database"}, "values": {"filled_shells": {"Y 4d": {"electrons_per_atom": 1.1, "centre_eV": -3.3, "lower_mark_eV": -6.1, "upper_mark_eV": -1.2}, "Ir 5d": {"electrons_per_atom": 6.0, "centre_eV": -5.08, "lower_mark_eV": -6.6, "upper_mark_eV": -0.5}, "O 2p": {"electrons_per_atom": 4.9, "centre_eV": -2.84, "lower_mark_eV": -5.9, "upper_mark_eV": -0.9}}, "shares_within_0.3_eV_of_the_valence_band_top_percent": {"O 2p": 62, "Ir 5d": 32, "Y 4d": 4, "the rest": 2}, "shares_within_0.3_eV_of_the_conduction_band_bottom_percent": {"Ir 5d": 53, "O 2p": 38, "Y 4d": 5, "the rest": 3}, "shares_of_the_highest_filled_state_percent": {"O 2p": 67, "Ir 5d": 31, "Y 4d": 1, "the rest": 2}, "shares_of_the_lowest_empty_state_percent": {"Ir 5d": 56, "O 2p": 35, "Y 4d": 6, "the rest": 4}}, "ground_state": {"method": "r²SCAN", "program": "our DFT code", "energy_above_hull_meV_per_atom": 74, "magnetic_order": "antiferromagnetic"}, "notes_on_the_results": {"notes": ["The remaining notes are on the crystal's structure and ground state.", "Another structure of this formula, one from Alexandria in space group P2_1/c, lies 36 meV per atom below the crystal.", "The ground state's band edges weren't searched for again with spin–orbit coupling, so its gap with that may be too wide.", "Without a U, the gap in r²SCAN of a compound with moments on an open d shell can be several times too narrow."]}, "run_times": {"this_property": ["Our DFT code, r²SCAN single point with density of states (36 atoms, 75 k-points, 384-point k-mesh for the density of states, spin-polarised): 81 s on 16 vCPUs (AMD EPYC)."]}}